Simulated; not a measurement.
{"formula": "KNiF3", "space_group": "Pm-3m", "property": "the elastic constants, and the bulk, shear and Young's moduli", "method": {"name": "small strains, starting from the crystal as relaxed in LDA", "program": "our DFT code", "run_in": "LDA", "as_run": ["Our DFT code strained the relaxed crystal, in LDA."], "in_general": "The cell is strained slightly along each independent direction, its atoms are relaxed, and the elastic constants are read from the stresses, in the ground state's own method and magnetic order. The moduli are Hill's means for a dense polycrystal at 0 K. They say how a perfect crystal gives at first, and nothing of when it yields or breaks. Our DFT code, VASP or ABINIT gives the forces and stresses, and our own scripts fit the constants to them. Outside our DFT code they also relax the atoms, and they correct VASP's stress for its cutoff."}, "notes": ["Our DFT code strained the relaxed crystal, in LDA."], "values": {"bulk_modulus_in_GPa": 102, "shear_modulus_in_GPa": 48, "Young's_modulus_in_GPa": 123}, "structure": {"cell": {"a": 3.903}, "sites": [["K", "1a", 0, 0, 0], ["Ni", "1b", 0.5, 0.5, 0.5], ["F", "3c", 0, 0.5, 0.5]], "relaxed_in": "LDA", "starting_structure": "a measured one from the Crystallography Open Database"}, "notes_on_the_results": {"notes": ["Elastic constants in GPa (atoms relaxed under strains of about 1%): C₁₁ = 195, C₁₂ = 55.8, C₄₄ = 36.7.", "A polycrystal, by Hill's mean: bulk modulus 102 GPa, shear modulus 47.5 GPa, Young's modulus 123 GPa, Poisson's ratio 0.30."]}, "run_times": {"this_calculation": ["Our DFT code, LDA relaxation in a fixed cell for the elastic constants, 2 runs (10 atoms, 6×6×6 k-mesh, spin-polarised, 1 step): 4 s each on 16 vCPUs (AMD EPYC).", "Our DFT code, LDA relaxation in a fixed cell for the elastic constants (10 atoms, 6×6×6 k-mesh, spin-polarised, 1 step): 4 s on 4 vCPUs (AMD EPYC).", "Together these used 2.4 vCPU-minutes."]}}